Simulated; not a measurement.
{"formula": "BaCuP2O7", "space_group": "P-1", "property": "magnetic ground state among collinear orders", "method": {"name": "r²SCAN+U (U = 3 eV on Cu)", "program": "dft", "known_error": "It can choose the wrong order, or give one to a crystal that really has none, and on three antiferromagnets of divalent Cu in our tests, r²SCAN with a U made the strongest coupling 1.3 to 1.9 times the measured one. Its competing phases and elements may have used any of our builds. Put on one zero, their energies agreed within 0.13 meV per atom in nine of ten, but about one magnetic run in fifty ended in another state."}, "notes": ["The moments are spins alone, and a site's is that within a sphere whose radius is about 0.4 of its atom's shortest bond.", "A label such as O1 counts that element's sites, in the structure's order.", "In our tests on ten oxides and oxychlorides of divalent Cu, the gap in r²SCAN with a U missed measured ones by 0.4 eV on average, and was from 1.0 too narrow to 0.4 too wide."], "caution": "Some of these results are doubtful; see the notes after them.", "values": {"magnetic_order": "antiferromagnetic", "kind_of_order_is_decided_in_this_method": true, "net_moment_μB_per_formula_unit": 0.0, "site_moments_μB": {"Cu": [0.75, -0.75], "O1": [0.04, -0.04], "O2": [0.04, -0.04], "O6": [0.04, -0.04], "O7": [0.04, -0.04]}, "list_of_orders": [{"order": "the ground state's order (spins opposed in none of the Cu–Cu pairs at 3.30 Å, all at 4.51 Å, all at 5.71 Å and none at 6.18 Å)", "energy_meV_per_magnetic_atom": -7.9}, {"order": "spins opposed in none of the Cu–Cu pairs at 3.30 Å, all at 4.51 Å, none at 5.71 Å and none at 6.18 Å", "energy_meV_per_magnetic_atom": -7.9}, {"order": "spins opposed in none of the Cu–Cu pairs at 3.30 Å, all at 4.51 Å, all at 5.71 Å and all at 6.18 Å", "energy_meV_per_magnetic_atom": -7.9}, {"order": "spins opposed in none of the Cu–Cu pairs at 3.30 Å, all at 4.51 Å, none at 5.71 Å and all at 6.18 Å", "energy_meV_per_magnetic_atom": -7.9}, {"order": "spins opposed in all of the Cu–Cu pairs at 3.30 Å, none at 4.51 Å, all at 5.71 Å and none at 6.18 Å", "energy_meV_per_magnetic_atom": -7.9}, {"order": "parallel spins", "energy_meV_per_magnetic_atom": 0}]}, "structure": {"cell": {"a": 5.232, "b": 7.408, "c": 7.597, "alpha": 77.09, "beta": 91.39, "gamma": 84.3}, "sites": [["Ba", "2i", 0.3053, 0.2766, 0.0724], ["Cu", "2i", 0.3198, 0.1416, 0.598], ["P", "2i", 0.211, 0.6888, 0.5984], ["P", "2i", 0.1894, 0.7665, 0.217], ["O", "2i", -0.0712, 0.8815, 0.2111], ["O", "2i", -0.0633, 0.781, 0.6019], ["O", "2i", 0.2822, 0.5232, 0.7493], ["O", "2i", 0.2262, 0.6212, 0.4102], ["O", "2i", 0.2015, 0.6559, 0.0727], ["O", "2i", 0.4127, 0.8885, 0.205], ["O", "2i", 0.408, 0.8336, 0.5847]], "relaxed_in": "r²SCAN+U (U = 3 eV on Cu)", "starting_structure": "a calculated one from the Open Quantum Materials Database"}, "ground_state": {"method": "r²SCAN+U", "program": "dft", "energy_above_hull_meV_per_atom": 0}, "notes_on_the_results": {"notes": ["By their coarse meshes of k-points, the list's energies can be several meV off.", "The crystal's relaxation moved far from the starting structure.", "Spins are parallel out to 3.30 Å, and opposed in all of the Cu–Cu pairs at 4.51 Å and in all at 5.23 Å. The spins form alternating (110) layers, 4.4 Å apart.", "This is the lowest state found from 17 collinear starts. The list's distances and energies, per Cu, are from rougher runs with fewer k-points, on the structure relaxed from parallel spins. With the full k-points, and relaxed only where that promised a gain, this state lies 7.9 meV per Cu below parallel spins. Relaxing this order promised next to no gain, so its structure is the one to which the parallel start relaxed. The list leaves out further states, from −7.8 up.", "The electrons with a U may settle in several states, and this is the lowest that a search found in this cell."]}}